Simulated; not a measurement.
{"compound": "Zr(C9H13)(C5H5)Cl2", "formula": "C14H18Cl2Zr", "g_per_mol": 348.4, "ligands_with_charges_guessed_from_their_bond_lengths": {"C9H13": "CCCCc1ccc[cH-]1, bound by 5 C", "C5H5": "c1cc[cH-]c1, bound by 5 C", "Cl": "[Cl-], bound by 1 Cl"}, "crystal": "The start is a measured structure (at 203 K, Huang et al., 2008, doi:10.1021/ma7024557; COD 1504419). As it's used here, it's in Pna2_1 and is made of molecules, with 4 C14H18Cl2Zr in a primitive cell.", "method": "Plane-wave PAW DFT in VASP 6.6.1, at 520 eV, without spin–orbit coupling. rev-vdW-DF2 relaxed the crystal, with its cell and in its starting symmetry unless a mode at Γ proved clearly unstable, and the free molecule. r²SCAN-D4, r²SCAN+rVV10 and, in all but the dearest crystals, PBE0-D4 are single points on those structures. The compound is taken to stay this crystal and to evaporate whole: melting, other crystal forms, the loss of a ligand and decomposition weren't calculated, so a value doesn't show that it can be sublimed. Each molecule is in a cube that keeps it over 9 Å from its images, with a dipole correction. The crystal's k-mesh is 3×2×1 for its energies, in a primitive cell of 6.6×10.4×21.1 Å, and repeats over at least 10.5 Å for its relaxation. PBE0's exact exchange is cut off at 7 Å in both phases. No larger or smaller molecule was tried in the vapour. Its vibrations weren't calculated, so it has no vapour pressure, and the crystal's stability is untested.", "known_errors": ["In a check against measurements, rev-vdW-DF2 met our marks for enthalpies and temperatures, but missed our mark for changes between like compounds. They're mostly halides, carbonyls, cyclopentadienyls and β-diketonates, with no amide or alkoxide. Some vibrations, single points and gases' shapes were redone after its first scores.", "On 69 measured crystals the enthalpy's mean error was 13% in rev-vdW-DF2, 13% in r²SCAN-D4, 19% in r²SCAN+rVV10 and 11% in PBE0-D4, with biases of +8%, +3%, +17% and +3%. Part of that is the measurements', as two of one compound differ by 13% on average, in the 39 that have several. In rev-vdW-DF2 the change between 92 like pairs was off by 14 kJ/mol (81% of its mean size), with the right sign in 40 of the 53 changes of 10 kJ/mol or more.", "On 29, the kelvins at which a measured pressure is reached were off by 8%, 12%, 8% and 12%, in that order of methods, and the pressures by a mean 1.0, 1.6, 1.0 and 1.7 powers of ten. For the 16 metal-organics, hypothetical packings included, log10 of the calculated pressure over the measured one averaged +1.2, +1.9, +0.1 and +2.4, and 9 M(acac)3's entropies of sublimation were 12 to 20% too high, which r²SCAN+rVV10's high enthalpies offset.", "Hypothetical packings were off by 24% in 25 enthalpies and 15% in 6 temperatures, in rev-vdW-DF2. The worst temperature, ZrBr4's, was off by -44%.", "A second DFT program, our DFT code, repeated 44 early crystals' static energies on the same structures. It differed by a mean 1.5% in r²SCAN+rVV10, but was always lower in rev-vdW-DF2: by 4 to 7% for compounds with carbon, and by up to 18% for halides.", "In small crystals, 680 eV (six tested) or finer grids (five) moved the static energies by 0.6% at most. Another 3 Å on the least vacuum and the mesh's least repeat (eleven) moved them by up to 0.3%, or 2% in SbI3. A larger cell for the vibrations moved six crystals' entropies by up to 1.6%, and their lowest optical modes by up to 7%, but in 39 whose first cell had forces of over 0.04 eV/Å it moved the entropy by up to 6%, and in 17 of those a low mode by 10 to 58%. ", "For a random 30 early molecules of over 35 atoms, a longer search of the gas's shapes, from another seed, gained at most 0.6 kJ/mol (0.3% of the static energy). "], "spin": {"net_unpaired_electrons": "0", "about": "No other spin of the crystal's own molecule was calculated."}, "sublimation": [{"change": "Zr(C9H13)(C5H5)Cl2, crystal → Zr(C9H13)(C5H5)Cl2, gas", "static_energy_kJ_per_mol": {"rev-vdW-DF2": 129.9, "r²SCAN-D4": 111.0, "r²SCAN+rVV10": 131.0, "PBE0-D4": 113.0, "range": "20.0 kJ/mol, 16% of their mean size"}, "enthalpy_at_298_K_kJ_per_mol_guessed_as_2RT_less": {"rev-vdW-DF2": 124.9, "r²SCAN-D4": 106.1, "r²SCAN+rVV10": 126.0, "PBE0-D4": 108.0, "range": "19.9 kJ/mol, 17% of their mean size"}}], "parts_of_the_first_static_energy_kJ_per_mol": {"parting_the_rigid_molecules_in_rev-vdW-DF2": 136.5, "their_relaxing_in_the_gas_in_rev-vdW-DF2": -6.6, "the_D4_term_of_r²SCAN-D4": 62.1, "the_D4_term_of_PBE0-D4": 104.5}, "in_rev-vdW-DF2": {"mean_bonds_Å": {"measured": {"Zr–Cl": 2.45, "Zr–C": 2.496}, "relaxed_crystal": {"Zr–Cl": 2.455, "Zr–C": 2.519}, "gas": {"Zr–Cl": 2.427, "Zr–C": 2.534}}, "crystal": {"density_g_per_cm3": 1.602, "short_contacts_between_molecules_Å": {"Cl···H": 2.62, "H···H": 2.17, "C···H": 2.8, "Zr···Cl": 4.27}, "space_group": "Pna2_1", "hall_symbol": "P 2c -2n", "cell_Å_and_degrees": [6.576, 21.068, 10.425, 90.0, 90.0, 90.0], "fractional_sites": "Zr 0.8261 0.3871 0.8306; Cl 0.0779 0.4730 0.8439; Cl 0.0684 0.2989 0.8162; C 0.3883 0.3942 0.3420; C 0.2423 0.3376 0.3475; C 0.0364 0.3499 0.2828; C 0.0543 0.3596 0.1371; C 0.5572 0.3574 0.6709; C 0.7448 0.3419 0.6113; C 0.5485 0.4248 0.6844; C 0.8540 0.3991 0.5904; C 0.7313 0.4503 0.6340; C 0.5711 0.4229 0.9908; C 0.5427 0.3562 0.9746; C 0.7608 0.4322 0.0532; C 0.7161 0.3253 0.0260; C 0.8534 0.3720 0.0741; H 0.5292 0.3845 0.3957; H 0.3170 0.4370 0.3840; H 0.4328 0.4057 0.2427; H 0.2160 0.3244 0.4489; H 0.3150 0.2958 0.3023; H 0.9638 0.3923 0.3253; H 0.9325 0.3096 0.3012; H 0.1583 0.3994 0.1166; H 0.1243 0.3171 0.0940; H 0.4395 0.3240 0.7001; H 0.7982 0.2942 0.5898; H 0.4224 0.4514 0.7255; H 0.0062 0.4032 0.5500; H 0.7736 0.5001 0.6325; H 0.4643 0.4598 0.9620; H 0.4115 0.3334 0.9305; H 0.8273 0.4778 0.0789; H 0.7442 0.2744 0.0243"}, "gas": {"Zr(C9H13)(C5H5)Cl2": {"search": "The learned potential OrbMol-v2 relaxed 64 shaken starts, with any groups turned, and no other isomer tried. DFT relaxed the shape that it has in the crystal's start, and the potential's lowest. The second ended lower, by 3.5 kJ/mol. One ring was then turned halfway to its next atom and it was relaxed again, which gained under 0.3 kJ/mol, if anything.", "ligand_atoms_at_bonding_distance": "Zr has 10 C and 2 Cl", "dipole_D": 4.43, "structure_Å": "Zr -0.320 0.651 0.307; Cl 1.208 0.908 -1.563; Cl -1.399 2.822 0.254; C 3.302 -4.111 -1.505; C 2.081 -3.521 -2.209; C 1.145 -2.789 -1.247; C -0.067 -2.178 -1.951; C 0.131 1.387 2.692; C 1.267 1.790 1.936; C 0.089 -0.027 2.700; C 1.936 0.623 1.495; C 1.201 -0.504 1.945; C -2.315 -0.776 0.737; C -2.681 0.021 -0.377; C -1.287 -1.672 0.310; C -1.861 -0.351 -1.467; C -1.009 -1.423 -1.060; H 3.966 -4.631 -2.211; H 3.003 -4.837 -0.732; H 3.891 -3.321 -1.011; H 1.523 -4.323 -2.724; H 2.408 -2.817 -2.995; H 1.709 -1.985 -0.741; H 0.813 -3.493 -0.461; H 0.278 -1.504 -2.754; H -0.641 -2.984 -2.449; H -0.598 2.053 3.147; H 1.549 2.815 1.707; H -0.655 -0.643 3.200; H 2.825 0.596 0.871; H 1.458 -1.546 1.767; H -2.761 -0.735 1.728; H -3.415 0.822 -0.374; H -0.816 -2.434 0.927; H -1.858 0.110 -2.453"}}}, "run_times": ["r²SCAN single point on a molecule, to choose its spin, in VASP (35 atoms): 75 s on 16 vCPUs (Intel Xeon).", "rev-vdW-DF2 relaxation of a crystal and its cell in VASP (140 atoms): 2,390 s on 16 vCPUs (Intel Xeon).", "single points on a crystal, up to r²SCAN+rVV10, in VASP (140 atoms): 955 s on 16 vCPUs (Intel Xeon).", "single points on a crystal, up to PBE0, in VASP (140 atoms): 3,439 s on 32 vCPUs (AMD EPYC).", "rev-vdW-DF2 single point on a molecule in its crystal's shape, in VASP (35 atoms): 132 s on 16 vCPUs (AMD EPYC).", "a search of a molecule's shapes, with the learned potential OrbMol-v2 (35 atoms): 352 s on 8 vCPUs (AMD EPYC).", "rev-vdW-DF2 relaxation of a molecule in VASP, 3 runs (35 atoms): 805 to 2,372 s each on 16 vCPUs (AMD EPYC, Intel Xeon).", "single points on a molecule, up to r²SCAN+rVV10, in VASP (35 atoms): 788 s on 16 vCPUs (Intel Xeon).", "single points on a molecule, up to PBE0, in VASP (35 atoms): 313 s on 16 vCPUs (AMD EPYC)."]}